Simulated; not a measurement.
{"formula": "HoZnIn", "space_group": "P6_3/mmc", "property": "relaxed structure and formation energy", "method": {"name": "r²SCAN", "program": "our DFT code", "known_error": "On compounds of trivalent lanthanides with 4f in the core in our tests, it missed measured volumes by 1.5% and five formation enthalpies by 0.1 eV per atom on average. Its competing phases and elements may have used one too. Put on one zero, their energies agreed within 0.13 meV per atom in nine of ten, but about one magnetic run in fifty ended in another state."}, "notes": ["A learned potential took the relaxation's first steps, and DFT finished it. No distortion of lower symmetry was looked for, except any that an order of spins or orbitals brings, so the crystal may be unstable against one.", "The hull is built from a list of measured and predicted phases of these elements, in the same method. Most of those were relaxed by a learned potential and then loosely by DFT, which in a few left the potential's cell as it was.", "The states at the Fermi level are averaged over about 0.1 eV.", "Ho is calculated as trivalent, with its 4f electrons held in the core, so their moment and levels are left out. Its PAW file is pslibrary's, regenerated with an added f projector that was set by agreement with VASP.", "Holding 4f in the core leaves false steps in formation energy from one lanthanide to the next. The energy above the hull mostly cancels these steps. A frozen 4f shell overstates the lanthanides' contraction. In our r²SCAN tests against measured cells, insulators' volumes were typically 2% too large with Pr or Nd and 1 to 2% too small with Dy to Tm, against 0.5% too large with Y, La or Lu."], "caution": "Some of these results are doubtful; see the notes after them.", "values": {"formation_energy_eV_per_atom": -0.53, "energy_above_hull_meV_per_atom": 0, "band_gap_eV": 0.0, "states_at_fermi_level_per_eV_per_atom": 0.58, "unenhanced_sommerfeld_coefficient_mJ_per_K2_per_mol_of_atoms": 1.37, "density_g_per_cm3": 8.64, "volume_Å3_per_atom": 22.1, "magnetic_order_without_4f_moments": "none", "dimensions_of_bonding": 3, "is_polar": false, "nearest_neighbours_Å": {"Zn–In": 2.66, "Ho–Zn": 3.21}, "neighbours": {"Ho": "6 Zn at 3.21 Å, 6 In at 3.21 Å and 2 Ho at 3.61 Å", "Zn": "3 In at 2.66 Å and 6 Ho at 3.21 Å", "In": "3 Zn at 2.66 Å and 6 Ho at 3.21 Å"}, "lowest_mixture_of_other_formulas": [{"formula": "Ho3In5", "space_group": "Cmcm", "share_of_atoms": 0.533, "formation_energy_eV_per_atom": -0.593, "structure_is_from": "the Materials Project"}, {"formula": "HoZn3", "space_group": "Pnma", "share_of_atoms": 0.267, "formation_energy_eV_per_atom": -0.412, "structure_is_from": "the Materials Project"}, {"formula": "HoZn2", "space_group": "Imma", "share_of_atoms": 0.2, "formation_energy_eV_per_atom": -0.455, "structure_is_from": "the Materials Project"}], "energy_above_that_mixture_meV_per_atom": -13}, "structure": {"cell": {"a": 4.604, "c": 7.225}, "sites": [["Ho", "2a", 0, 0, 0], ["Zn", "2c", "1/3", "2/3", 0.25], ["In", "2d", "1/3", "2/3", 0.75]], "relaxed_in": "r²SCAN", "before_relaxation": {"source": "a calculated one from the Materials Project", "space_group": "P6_3/mmc", "cell": {"a": 4.609, "c": 7.226}, "sites": [["Ho", "2a", 0, 0, 0], ["Zn", "2c", "1/3", "2/3", 0.25], ["In", "2d", "1/3", "2/3", 0.75]]}}, "notes_on_the_results": {"notes": ["The formation energy is relative to hcp Ho (taken without spin, though weak 5d moments would lower it by about 20 meV per atom), hcp Zn and tetragonal In.", "Learned potentials relaxed some other structures of this formula and put them higher, and DFT didn't calculate them, so one may still be lower. The nearest is in space group P-62m, and is estimated to lie about 45 meV per atom higher.", "The relaxed crystal is itself among the listed phases, one from the Materials Project, and the Materials Project or the COD lists a sample in its space group.", "No lower state came from starting with parallel or opposed spins."]}, "run_times": {"relaxation_and_ground_state": ["Our DFT code, r²SCAN single point, 10 runs: from 7 s (6 atoms, 320 k-points, light settings) to 20 s (12 atoms, 192 k-points, spin-polarised, light settings) on 4 vCPUs (AMD EPYC), summing to 2.0 min.", "Our DFT code, r²SCAN single point, 3 runs (12 atoms, spin-polarised, light settings): from 9 s (160 k-points) to 16 s (256 k-points) on 16 vCPUs (AMD EPYC), summing to 35 s.", "Our DFT code, r²SCAN relaxation (6 atoms, 384 k-points, 5 steps): 15 s on 4 vCPUs (AMD EPYC).", "Our DFT code, r²SCAN single point with band energies (6 atoms, 486 k-points, bands at 138 k-points): 19 s on 4 vCPUs (AMD EPYC).", "Together these used 19 vCPU-minutes."]}}